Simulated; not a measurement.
{"subject": "Diffusion of H along the Σ3 (111)[1-10] symmetric tilt boundary of Ta (bcc)", "series": ["Solutes and the host's own atoms diffusing along the Σ3 (111)[1-10] symmetric tilt boundary of Ta (bcc), in which the moving element changes", "Diffusion of H along grain boundaries of Ta (bcc), in which the boundary changes", "Diffusion of H along the Σ3 (111)[1-10] symmetric tilt boundary of metals, in which the host changes"], "method": "Plane-wave PAW r²SCAN, at a cutoff of 510 eV, with no spin–orbit coupling, zero-point energy, tunnelling or entropy. The periodic cell has 118 sites and one defect, 9.3 Å from its images. Its size is fixed, as are the atoms at its second boundary, 14.3 Å away. The perfect crystal's cell has 128 sites, and meshes that are about as dense. A learned potential proposed the defect's forms and the hops between them, some of several atoms at once, within about 4.5 Å of the boundary. An optimiser of ours then relaxed on r²SCAN's forces the forms that might be lowest, and the forms and saddles of the lowest routes, aiming at 0.03 eV/Å, on 6 k-points and with a Gaussian smearing of 0.25 eV. Those runs had no spin. Hops in which atoms pass from site to site in a ring round the cell were left out. Each relaxed hop was traced from end to end, in steps that move no atom by more than about 0.7 Å, so a short one may have no points but its ends and its top. No frequencies were calculated. Each energy is a single point on 30 k-points, with a search for lower electronic states, extrapolated from a smearing of 0.15 eV. There the program solves a few k-points and interpolates to the rest, and the search's trials take a coarser mesh. The other methods are such single points on r²SCAN's deciding structures, on 30 k-points, scaled to their own volume of Ta: PBEsol (480 eV, lengths × 0.9924) and RPBE (480 eV, lengths × 1.0104). Lengths, charges and moments are r²SCAN's. A route is a chain of hops that carries H on without end, at least partly along the named direction, and its migration barrier is its highest point over that defect's lowest form. Each activation energy counts from the lowest state in its own cell, so where the boundary binds the mover it can have a higher one than the crystal and still carry more. An activation energy adds the cost of forming that defect from the lowest state of H in the same cell, with the host's atoms taken from or given to the perfect crystal. H was made to travel only as an interstitial.", "known_errors": "In random cases without a gap, a second search, twice as hard and on another potential, changed the easiest direction's value by 0.03 eV on average (2% of the mean value), and by over 0.1 eV in 4 of 32, and the other direction's by 0.02 eV on average (1% of the mean value), and by over 0.1 eV in 3 of 32. In tests, mostly of metals' grain boundaries, a new search in a cell of about twice the area changed the easiest direction's value by 0.15 eV on average (8% of the mean value), and by over 0.1 eV in 7 of 12, and the other direction's by 0.13 eV on average (6% of the mean value), and by over 0.1 eV in 3 of 11. One ordered boundary or interface at 0 K isn't a real one, which is more disordered and has many routes.", "lab_check": "This sort missed its lab check, of activation energies in metals. Differences between guests in one metal were off by 0.41 eV, or 148% of their measured size. Differences between metals' self-diffusion were off by 0.50 eV, or 54% of their measured size. Most guests' measurements are of the triple product, which includes segregation, and were compared with the route's top over the guest in the perfect crystal. The median of three of our higher-energy boundaries stood for a polycrystal. Each was taken in its easiest direction, though a real polycrystal needs the harder ones too.", "clean_boundary": {"method": "r²SCAN", "crystal": "bcc", "sigma": 3, "disorientation_deg": 60.0, "energy_J_m2": 1.348, "excess_volume_A": 0.2, "work_of_separation_J_m2": 4.56, "roomiest_hole_radius_A": 2.12, "roomiest_hole_radius_in_the_bulk_A": 1.85, "repeat_in_coincidence_cells": 4, "found_by": "A search of 24,973 trials on interatomic potentials, ranked by the learned PET-MAD, varied the grains' slide, the boundary's number of atoms and its repeat, at the crystal's composition. r²SCAN relaxed the lowest candidates, and this is the lowest of those that ended soundly, or the simplest that ties with it."}, "in_the_perfect_crystal": [{"defect": "H on a site", "searched": {"PET-MAD": {"starts": 5, "forms": 1}, "r²SCAN": {"forms": 1}}, "forms": [{"form": "A", "H": {"neighbours_A": {"Ta": [1.92, 2.25, 2.25, 2.26, 2.26]}, "next_atom_beyond_those_A": 3.69, "Voronoi_volume_A3": 14.1, "from_the_nearest_Ta_site_A": 1.46, "Bader_charge_e": -0.6}, "over_the_lowest_form_eV": {"r²SCAN": 0.0}}], "lowest_form_over_the_lowest_state_of_H_here_eV": {"r²SCAN": 2.78, "PBEsol": 2.75, "RPBE": 2.56}}, {"defect": "H as an interstitial", "searched": {"PET-MAD": {"starts": 18, "forms": 1, "paths": 12}, "r²SCAN": {"forms": 1, "paths": 1}}, "forms": [{"form": "A", "H": {"neighbours_A": {"Ta": [1.91, 1.91, 1.91, 1.91]}, "next_atom_beyond_those_A": 3.0, "Voronoi_volume_A3": 10.0, "Bader_charge_e": -0.73}, "over_the_lowest_form_eV": {"r²SCAN": 0.0}}], "lowest_form_over_the_lowest_state_of_H_here_eV": {"r²SCAN": 0.0, "PBEsol": 0.0, "RPBE": 0.0}, "main_hops": [{"hop": 1, "between_forms": ["A", "A"], "atoms_that_move_A": [["H", 1.17]], "H_at_the_top": {"neighbours_A": {"Ta": [1.85, 1.85, 1.88]}, "next_atom_beyond_those_A": 2.4, "Voronoi_volume_A3": 10.1, "Bader_charge_e": -0.72}, "top_over_its_two_ends_eV": {"r²SCAN": [0.19, 0.19]}, "top_over_the_lowest_form_eV": {"r²SCAN": 0.19}}], "lowest_route_in_any_direction": {"hops_in_a_repeat": 3, "repeat_A": 2.86, "highest_hop": 1, "migration_barrier_eV": {"r²SCAN": 0.19, "PBEsol": 0.19, "RPBE": 0.18}}}], "at_the_boundary": [{"defect": "H on a site", "searched": {"PET-MAD": {"starts": 27, "forms": 15}, "r²SCAN": {"forms": 4}}, "forms": [{"form": "A", "H": {"height_A": 3.39, "neighbours_A": {"Ta": [1.93, 2.13, 2.17, 2.17, 2.41]}, "next_atom_beyond_those_A": 3.07, "Voronoi_volume_A3": 12.4, "from_the_nearest_Ta_site_A": 1.36}, "over_the_lowest_form_eV": {"r²SCAN": 0.0}}], "lowest_form_over_the_lowest_state_of_H_here_eV": {"r²SCAN": 0.53, "PBEsol": 0.51, "RPBE": 0.45}}, {"defect": "H as an interstitial", "searched": {"PET-MAD": {"starts": 81, "forms": 24, "paths": 441}, "r²SCAN": {"forms": 6, "paths": 7, "further_tops_looked_at": 7}}, "forms": [{"form": "A", "H": {"height_A": 4.42, "neighbours_A": {"Ta": [1.98, 1.99, 2.02, 2.06]}, "next_atom_beyond_those_A": 2.73, "Voronoi_volume_A3": 11.2}, "over_the_lowest_form_eV": {"r²SCAN": 0.0}}, {"form": "B", "H": {"height_A": 1.63, "neighbours_A": {"Ta": [1.97, 2.0, 2.02, 2.02]}, "next_atom_beyond_those_A": 2.79, "Voronoi_volume_A3": 11.3}, "over_the_lowest_form_eV": {"r²SCAN": 0.04}}, {"form": "C", "H": {"height_A": 1.63, "neighbours_A": {"Ta": [1.97, 1.98, 1.99, 2.02]}, "next_atom_beyond_those_A": 2.81, "Voronoi_volume_A3": 11.4}, "over_the_lowest_form_eV": {"r²SCAN": 0.08}}, {"form": "D", "H": {"height_A": 4.74, "neighbours_A": {"Ta": [1.91, 1.91, 1.91, 1.92]}, "next_atom_beyond_those_A": 2.93, "Voronoi_volume_A3": 10.0}, "over_the_lowest_form_eV": {"r²SCAN": 0.13}}, {"form": "E", "H": {"height_A": 4.75, "neighbours_A": {"Ta": [1.91, 1.91, 1.92, 1.94]}, "next_atom_beyond_those_A": 2.86, "Voronoi_volume_A3": 10.0}, "over_the_lowest_form_eV": {"r²SCAN": 0.14}}], "lowest_form_over_the_lowest_state_of_H_here_eV": {"r²SCAN": 0.0, "PBEsol": 0.0, "RPBE": 0.0}, "main_hops": [{"hop": 1, "between_forms": ["A", "A"], "atoms_that_move_A": [["H", 1.31]], "H_at_the_top": {"height_A": 4.46, "neighbours_A": {"Ta": [1.9, 1.91, 1.98]}, "next_atom_beyond_those_A": 2.52, "Voronoi_volume_A3": 11.6}, "top_over_its_two_ends_eV": {"r²SCAN": [0.2, 0.2]}, "top_over_the_lowest_form_eV": {"r²SCAN": 0.2}}, {"hop": 2, "between_forms": ["E", "D"], "atoms_that_move_A": [["H", 1.14]], "H_at_the_top": {"height_A": 4.79, "neighbours_A": {"Ta": [1.85, 1.85, 1.88]}, "next_atom_beyond_those_A": 2.4, "Voronoi_volume_A3": 10.2}, "top_over_its_two_ends_eV": {"r²SCAN": [0.17, 0.17]}, "top_over_the_lowest_form_eV": {"r²SCAN": 0.3}}, {"hop": 3, "between_forms": ["E", "E"], "atoms_that_move_A": [["H", 1.22]], "H_at_the_top": {"height_A": 4.68, "neighbours_A": {"Ta": [1.85, 1.87, 1.89]}, "next_atom_beyond_those_A": 2.42, "Voronoi_volume_A3": 10.1}, "top_over_its_two_ends_eV": {"r²SCAN": [0.21, 0.21]}, "top_over_the_lowest_form_eV": {"r²SCAN": 0.34}}, {"hop": 4, "between_forms": ["A", "D"], "atoms_that_move_A": [["H", 2.54]], "H_at_the_top": {"height_A": 5.13, "neighbours_A": {"Ta": [1.82, 1.83, 1.84]}, "next_atom_beyond_those_A": 2.55, "Voronoi_volume_A3": 11.0}, "top_over_its_two_ends_eV": {"r²SCAN": [0.35, 0.22]}, "top_over_the_lowest_form_eV": {"r²SCAN": 0.35}}], "lowest_route_along_[1-10]": {"hops_in_a_repeat": 8, "repeat_A": {"[1-10]": 4.67, "[11-2]": 8.09}, "highest_hop": 4, "migration_barrier_eV": {"r²SCAN": 0.35, "PBEsol": 0.4, "RPBE": 0.33}}, "lowest_route_along_[11-2]": {"hops_in_a_repeat": 8, "repeat_A": {"[1-10]": 4.67, "[11-2]": 8.09}, "highest_hop": 4, "migration_barrier_eV": {"r²SCAN": 0.35, "PBEsol": 0.4, "RPBE": 0.33}}}], "result": {"in the perfect crystal": {"carried_in_r²SCAN_by": "H as an interstitial", "activation_energy_eV": {"r²SCAN": 0.19, "PBEsol": 0.19, "RPBE": 0.18}}, "along [1-10]": {"carried_in_r²SCAN_by": "H as an interstitial", "activation_energy_eV": {"r²SCAN": 0.35, "PBEsol": 0.4, "RPBE": 0.33}}, "along [11-2]": {"carried_in_r²SCAN_by": "H as an interstitial", "activation_energy_eV": {"r²SCAN": 0.35, "PBEsol": 0.4, "RPBE": 0.33}}, "segregation_energy_eV_negative_if_bound": {"r²SCAN": -0.05, "PBEsol": -0.11, "RPBE": -0.05}, "easiest_top_over_the_lowest_state_in_the_perfect_crystal_eV": {"r²SCAN": 0.3, "PBEsol": 0.29, "RPBE": 0.28}, "easiest_direction_less_the_perfect_crystal_eV": {"r²SCAN": 0.16, "PBEsol": 0.21, "RPBE": 0.15}, "agreement": "The methods agree on the sign. In r²SCAN, PBEsol and RPBE the activation energy is higher along the boundary. They span 0.06 eV, or 29% of the largest.", "with_the_segregation_energy_counted": {"about": "That difference plus the segregation energy is the change in the activation energy of the flux of H, while it's dilute and in equilibrium with the perfect crystal. A strongly bound one soon fills its sites, and then gains less.", "easiest_direction_less_the_perfect_crystal_eV": {"r²SCAN": 0.11, "PBEsol": 0.1, "RPBE": 0.1}, "agreement": "The methods agree on the sign. In r²SCAN, PBEsol and RPBE that flux has a higher activation energy along the boundary. They span 0.01 eV, or 9% of the largest."}, "log10_rates": {"about": "The common logarithm of (kT/h) exp(−E/kT), per second, with that activation energy as E. The prefactor is assumed, and entropies and correlation are left out, so it may be off by a few powers of ten.", "at_100_C": {"easiest direction": {"r²SCAN": 8.2, "PBEsol": 7.5, "RPBE": 8.4, "spread": 0.9}, "perfect crystal": {"r²SCAN": 10.3, "PBEsol": 10.3, "RPBE": 10.5, "spread": 0.2}}, "at_400_C": {"easiest direction": {"r²SCAN": 10.5, "PBEsol": 10.2, "RPBE": 10.7, "spread": 0.5}, "perfect crystal": {"r²SCAN": 11.7, "PBEsol": 11.7, "RPBE": 11.8, "spread": 0.1}}}}, "structures": {"of": "H as an interstitial, at the boundary, relaxed in r²SCAN", "cell_A": [[9.3474, 0.0, 0.0], [4.6737, 8.0951, 0.0], [0.0, 0.0, 28.5503]], "boundary_at_z_A": 14.28, "symbols": "Ta Ta Ta Ta Ta Ta Ta Ta Ta Ta Ta Ta Ta Ta Ta Ta Ta Ta Ta Ta Ta Ta Ta Ta Ta Ta Ta Ta Ta Ta Ta Ta Ta Ta Ta Ta Ta Ta Ta Ta Ta Ta Ta Ta Ta Ta Ta Ta Ta Ta Ta Ta Ta Ta Ta Ta Ta Ta Ta Ta Ta Ta Ta Ta Ta Ta Ta Ta Ta Ta Ta Ta Ta Ta Ta Ta Ta Ta Ta Ta Ta Ta Ta Ta Ta Ta Ta Ta Ta Ta Ta Ta Ta Ta Ta Ta Ta Ta Ta Ta Ta Ta Ta Ta Ta Ta Ta Ta Ta Ta Ta Ta Ta Ta Ta Ta Ta Ta H", "lowest_form_A": [[4.67, 2.7, 0.0], [2.17, 1.25, 0.0], [10.82, 6.25, 0.0], [4.67, 5.59, 0.0], [7.18, 1.25, 0.0], [7.87, 6.25, 0.0], [9.35, 3.69, 0.0], [0.0, 0.0, 1.42], [2.42, 4.0, 1.48], [4.67, 0.1, 1.48], [6.92, 4.0, 1.48], [2.42, 4.0, 27.08], [6.92, 4.0, 27.08], [4.67, 0.1, 27.08], [0.0, 0.0, 27.13], [6.9, 6.81, 2.45], [11.8, 6.81, 2.45], [9.35, 2.57, 2.45], [4.68, 2.7, 2.59], [9.35, 5.4, 2.67], [4.67, 5.36, 3.32], [6.98, 1.37, 3.31], [2.37, 1.37, 3.32], [0.0, 0.0, 4.28], [9.35, 8.05, 4.3], [11.65, 4.07, 4.3], [7.05, 4.07, 4.3], [9.35, 2.67, 5.24], [11.71, 6.76, 5.24], [6.99, 6.76, 5.24], [4.68, 2.7, 5.32], [9.35, 5.4, 6.06], [7.02, 1.35, 6.19], [2.34, 1.35, 6.19], [4.68, 5.39, 6.19], [2.34, 4.05, 7.14], [0.0, 0.0, 7.14], [7.02, 4.05, 7.13], [4.68, -0.01, 7.12], [7.01, 6.75, 8.09], [11.68, 6.74, 8.09], [9.35, 2.7, 8.09], [4.69, 2.71, 8.16], [9.35, 5.4, 8.94], [7.04, 1.33, 9.03], [2.3, 1.34, 9.04], [4.67, 5.42, 9.03], [2.34, 4.06, 9.98], [6.98, 4.03, 9.98], [4.68, 0.0, 9.98], [-0.01, -0.0, 10.01], [11.64, 6.72, 10.96], [9.34, 2.74, 10.97], [7.04, 6.72, 10.97], [4.66, 2.7, 11.64], [9.34, 5.4, 11.69], [2.18, 1.27, 11.87], [4.66, 5.51, 11.82], [7.11, 1.29, 11.82], [11.58, 4.09, 12.81], [7.09, 4.1, 12.81], [9.33, 7.99, 12.81], [-0.03, -0.02, 12.86], [9.34, 5.39, 14.29], [11.83, 6.83, 14.29], [3.2, 1.85, 14.29], [9.34, 2.49, 14.28], [6.83, 6.84, 14.28], [6.15, 1.84, 14.28], [4.66, 4.41, 14.28], [-0.01, -0.01, 15.71], [11.59, 4.09, 15.76], [9.34, 7.99, 15.76], [7.09, 4.09, 15.76], [7.11, 1.28, 16.74], [2.22, 1.28, 16.74], [4.67, 5.52, 16.74], [9.34, 5.4, 16.88], [4.67, 2.7, 16.96], [9.34, 2.73, 17.6], [7.04, 6.72, 17.6], [11.65, 6.72, 17.6], [-0.0, -0.0, 18.56], [4.67, 0.04, 18.58], [6.97, 4.03, 18.58], [2.37, 4.02, 18.58], [4.67, 5.42, 19.52], [2.31, 1.33, 19.52], [7.03, 1.33, 19.52], [9.34, 5.4, 19.62], [4.67, 2.7, 20.34], [7.01, 6.74, 20.47], [11.68, 6.74, 20.47], [9.34, 2.7, 20.47], [2.33, 4.05, 21.42], [-0.0, -0.0, 21.42], [7.01, 4.05, 21.42], [4.67, -0.0, 21.42], [7.01, 1.35, 22.37], [2.34, 1.35, 22.37], [4.67, 5.39, 22.37], [9.35, 5.4, 22.49], [4.67, 2.7, 23.22], [6.99, 6.76, 23.31], [11.7, 6.76, 23.31], [9.35, 2.67, 23.31], [11.65, 4.07, 24.25], [7.04, 4.07, 24.25], [9.35, 8.06, 24.25], [-0.0, -0.0, 24.28], [2.37, 1.37, 25.24], [4.67, 5.36, 25.24], [6.98, 1.37, 25.24], [9.35, 5.4, 25.88], [4.67, 2.7, 25.96], [11.79, 6.81, 26.1], [9.35, 2.57, 26.1], [6.9, 6.81, 26.1], [4.02, 1.91, 9.85]], "top_of_the_easiest_route_A": [[4.67, 2.7, 0.0], [2.17, 1.25, 0.0], [10.82, 6.25, 0.0], [4.67, 5.59, 0.0], [7.18, 1.25, 0.0], [7.87, 6.25, 0.0], [9.35, 3.69, 0.0], [0.0, 0.0, 1.42], [2.42, 4.0, 1.48], [4.67, 0.1, 1.48], [6.92, 4.0, 1.48], [2.42, 4.0, 27.08], [6.92, 4.0, 27.08], [4.67, 0.1, 27.08], [0.0, 0.0, 27.13], [6.9, 6.81, 2.45], [11.8, 6.81, 2.45], [9.35, 2.57, 2.45], [4.68, 2.7, 2.59], [9.35, 5.4, 2.68], [4.68, 5.36, 3.31], [6.98, 1.37, 3.31], [2.37, 1.37, 3.31], [-0.0, 0.0, 4.28], [9.35, 8.06, 4.3], [11.65, 4.07, 4.3], [7.05, 4.07, 4.29], [9.35, 2.68, 5.24], [11.7, 6.76, 5.24], [6.99, 6.76, 5.24], [4.68, 2.71, 5.31], [9.35, 5.4, 6.07], [7.01, 1.35, 6.19], [2.34, 1.35, 6.18], [4.68, 5.4, 6.19], [2.34, 4.05, 7.13], [0.0, 0.01, 7.14], [7.03, 4.07, 7.12], [4.68, -0.02, 7.11], [7.02, 6.74, 8.09], [11.68, 6.74, 8.09], [9.34, 2.7, 8.09], [4.72, 2.78, 8.12], [9.35, 5.36, 8.96], [7.04, 1.32, 9.04], [2.27, 1.33, 9.05], [4.67, 5.42, 9.03], [2.36, 4.01, 9.98], [6.97, 4.0, 9.98], [4.7, -0.08, 10.03], [-0.02, -0.02, 10.01], [11.66, 6.69, 10.98], [9.34, 2.7, 10.97], [7.04, 6.7, 10.98], [4.66, 2.68, 11.64], [9.34, 5.35, 11.71], [2.22, 1.25, 11.85], [4.67, 5.5, 11.84], [7.11, 1.27, 11.82], [11.59, 4.07, 12.82], [7.09, 4.08, 12.82], [9.34, 7.96, 12.82], [-0.01, -0.02, 12.87], [9.34, 5.38, 14.3], [11.85, 6.82, 14.3], [3.2, 1.83, 14.29], [9.34, 2.49, 14.28], [6.84, 6.82, 14.29], [6.15, 1.83, 14.29], [4.67, 4.38, 14.29], [-0.0, -0.02, 15.71], [11.59, 4.08, 15.77], [9.34, 7.98, 15.77], [7.09, 4.08, 15.77], [7.12, 1.27, 16.74], [2.22, 1.27, 16.74], [4.67, 5.51, 16.74], [9.35, 5.39, 16.89], [4.67, 2.68, 16.97], [9.35, 2.72, 17.6], [7.04, 6.72, 17.6], [11.65, 6.72, 17.6], [-0.0, -0.01, 18.56], [4.67, 0.03, 18.59], [6.98, 4.02, 18.59], [2.37, 4.02, 18.59], [4.67, 5.41, 19.53], [2.31, 1.33, 19.53], [7.03, 1.33, 19.53], [9.35, 5.39, 19.63], [4.67, 2.69, 20.35], [7.01, 6.74, 20.47], [11.68, 6.74, 20.47], [9.35, 2.69, 20.47], [2.34, 4.04, 21.42], [-0.0, -0.01, 21.42], [7.01, 4.04, 21.42], [4.67, -0.01, 21.42], [7.01, 1.34, 22.37], [2.34, 1.34, 22.37], [4.67, 5.39, 22.37], [9.35, 5.39, 22.5], [4.67, 2.69, 23.22], [6.99, 6.75, 23.32], [11.7, 6.75, 23.32], [9.35, 2.67, 23.31], [11.65, 4.06, 24.26], [7.04, 4.06, 24.26], [9.35, 8.05, 24.25], [-0.0, -0.0, 24.28], [2.37, 1.36, 25.24], [4.67, 5.36, 25.24], [6.98, 1.36, 25.24], [9.35, 5.4, 25.87], [4.67, 2.69, 25.96], [11.8, 6.81, 26.1], [9.35, 2.57, 26.1], [6.9, 6.81, 26.1], [4.11, 1.41, 9.15]]}, "run_times": ["search for forms and paths on the learned potential PET-MAD, 18 runs (118 to 129 atoms): 2 to 210 s each on 8 vCPUs (AMD EPYC, Intel Xeon).", "search for forms and paths on the learned potential PET-MAD (119 atoms): 1,110 s on 16 vCPUs (Intel Xeon).", "force constants on the learned potential PET-MAD, from which DFT's optimiser starts, 10 runs (118 to 119 atoms): 29 to 91 s each on 8 vCPUs (AMD EPYC, Intel Xeon).", "r²SCAN relaxations of forms, paths and saddles in the DFT code, 16 runs (118 to 119 atoms): 11 to 93 s each on one H100.", "r²SCAN single point, with a search for lower electronic states, in the DFT code, 15 runs (118 to 129 atoms): 55 to 90 s each on one H100.", "PBEsol stresses of the perfect crystal, for its lattice, in the DFT code (1 atoms): 38 s on 16 vCPUs (Intel Xeon).", "PBEsol single point, with a search for lower electronic states, in the DFT code, 10 runs (118 to 129 atoms): 18 to 45 s each on one H100.", "RPBE stresses of the perfect crystal, for its lattice, in the DFT code (1 atoms): 9 s on 16 vCPUs (Intel Xeon).", "RPBE single point, with a search for lower electronic states, in the DFT code, 10 runs (118 to 129 atoms): 19 to 45 s each on one H100.", "r²SCAN relaxations of forms, paths and saddles in the DFT code, 3 runs (128 to 129 atoms): 453 to 762 s each on 8 vCPUs (AMD EPYC 9755)."]}